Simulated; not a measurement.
{"formula": "C4H20Cl4CoN2O4", "space_group": "P-1", "property": "band gap and magnetic moments under pressure", "method": {"name": "r²SCAN+U+rVV10 (U = 2.3 eV on Co), from cells of slightly less and more volume with the shape and atoms relaxed, at 0 K", "program": "dft", "known_error": "In our tests of r²SCAN on nine mostly stiff crystals without moments, the gap's dE/d ln V was on average 1.0 eV from the measured one and its dE/dP 7 meV per GPa, though a soft crystal's error per GPa can be many times that, and those tests say nothing of a magnet's slopes."}, "notes": ["Its molecules, chains or layers are only weakly bound to one another, so the modulus, and any slope per GPa, is rough.", "The remaining notes are on the crystal's structure and ground state.", "In our tests on oxides, the gap in r²SCAN with a U missed measured ones by 0.5 eV on average, and was about as often too wide as too narrow.", "r²SCAN+U+rVV10 can choose the wrong magnetic order, or give one to a crystal that really has none."], "caution": "Some of these results are doubtful; see the notes after them.", "values": {"gap_slope_with_pressure_meV_per_GPa": 0.6, "gap_slope_with_log_volume_eV": -0.01, "least_direct_gap_slope_with_log_volume_eV": 0.28, "log_moment_slope_with_log_volume": -0.01, "hydrostatic_bulk_modulus_GPa": 17.9}, "structure": {"cell": {"a": 6.227, "b": 6.551, "c": 8.347, "alpha": 83.02, "beta": 86.02, "gamma": 85.74}, "sites": [["N", "2i", 0.309, 0.2568, 0.4266], ["H", "2i", 0.0384, 0.4988, 0.2283], ["H", "2i", 0.0893, 0.8061, 0.73], ["H", "2i", 0.1715, 0.4367, 0.0446], ["H", "2i", 0.2146, 0.8024, 0.2349], ["H", "2i", 0.2205, 0.3689, 0.4829], ["H", "2i", 0.231, 0.1225, 0.4505], ["H", "2i", 0.3941, 0.8466, 0.1013], ["H", "2i", 0.4362, 0.1948, 0.1978], ["H", "2i", 0.4567, 0.2344, 0.4787], ["H", "2i", 0.4435, 0.4549, 0.2367], ["Co", "1a", 0, 0, 0], ["C", "2i", 0.1348, 0.3788, 0.1706], ["C", "2i", 0.3449, 0.3221, 0.25], ["O", "2i", 0.0086, 0.2046, 0.173], ["O", "2i", 0.2417, 0.8181, 0.1172], ["Cl", "2i", 0.2088, 0.7504, 0.4907], ["Cl", "2i", 0.277, 0.1623, 0.8174]], "relaxed_in": "r²SCAN+U+rVV10 (U = 2.3 eV on Co)", "starting_structure": "a measured one from the Crystallography Open Database"}, "ground_state": {"method": "r²SCAN+U+rVV10", "program": "dft", "energy_above_hull_meV_per_atom": 79, "band_gap_eV": 3.73, "magnetic_order": "ferromagnetic", "kind_of_order_is_decided_in_this_method": false}, "notes_on_the_results": {"notes": ["With 2% less and more volume (steps of 0.02 in ln V), and the shape and atoms relaxed, in the same magnetic order, the pressure changes by +0.37 and −0.35 GPa, which is a bulk modulus of 17.9 GPa. Each 1% of volume changes a by 0.35%, b by 0.35% and c by 0.25%, and the angles too.", "The r²SCAN+U+rVV10 gap changes by 0 meV when squeezed and by 0 meV when stretched, so dE/d ln V is −0.01 eV and dE/dP is 0.6 meV per GPa.", "The least direct gap changes by −6 meV when squeezed and by +5 meV when stretched, so its dE/d ln V is 0.28 eV and its dE/dP is −15.5 meV per GPa.", "The integral of the spin density's size, which is 0.09 μB per atom, changes by +0.02% when squeezed and by −0.02% when stretched, so d ln m/d ln V is −0.01. The net moment doesn't change.", "A slope of under 1 eV in the volume is within the method's error, so even its sign is unsure.", "The remaining notes are on the crystal's structure and ground state.", "The magnetic order is undecided, since the lowest states are too close to rank with confidence.", "The gap depends on the order: in r²SCAN+U+rVV10 and on the same k-points, another state, with opposed spins and no net moment, has a gap that is 0.10 eV wider."]}, "run_times": {"this_property": ["r²SCAN+U+rVV10 relaxation in a fixed cell, 11 runs (35 atoms, 120 k-points, spin-polarised): from 36 s (4 steps) to 2.7 min (7 steps) on 16 vCPUs, summing to 17 min.", "r²SCAN+U+rVV10 single point with band energies, 3 runs (35 atoms, 120 k-points, spin-polarised): from 48 s (bands at 38 k-points) to 85 s (bands at 69 k-points) on 16 vCPUs (Intel Xeon), summing to 3.3 min.", "Together these used 5.5 vCPU-hours."]}}